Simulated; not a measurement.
{"formula": "Ag2GeS3", "space_group": "Cmc2_1", "property": "self-trapping of a carrier as a small polaron", "of": {"carrier": "hole"}, "method": {"name": "r²SCAN supercell at one k-point, searched from several distortions in PBEsol, with the carrier's self-interaction avoided by taking its energy from an orbital of the distorted, neutral cell and its forces from a run with a twentieth of it", "program": "VASP 6.6.1, with our DFT code for the permittivities", "known_error": "In 34 cases in oxides and halides, of which only three were free holes, it agreed with measurement on whether a carrier traps itself."}, "notes": ["A starting distortion around a single atom was calculated for S and Ag, and for no other element.", "The remaining notes are on the crystal's structure and ground state.", "r²SCAN puts Cu's and Ag's filled d levels too high, so such a compound's gap is typically 0.6 to 1.1 eV too narrow, and can close."], "caution": "The crystal's structure or ground state is in some doubt; see the notes after the results.", "structure": {"cell": {"a": 11.814, "b": 7.04, "c": 6.451}, "sites": [["Ag", "8b", 0.1549, 0.1475, 0], ["Ge", "4a", 0, 0.3407, 0.4713], ["S", "4a", 0, 0.3592, 0.8348], ["S", "8b", 0.1565, 0.1956, 0.3889]], "relaxed_in": "r²SCAN", "starting_structure": "a calculated one from the Materials Project"}, "values": {"trapping_energy_eV": 0.0}, "ground_state": {"method": "r²SCAN", "program": "our DFT code", "energy_above_hull_meV_per_atom": 5, "magnetic_order": "none"}, "notes_on_the_results": {"notes": ["The supercell has 48 atoms, and its images lie 9.5 Å apart. In that cell, at one mean-value k-point, away from Γ, VASP relaxed five starting distortions with PBEsol, in which none bound the hole, and then the likeliest of them with r²SCAN. In r²SCAN, at that k-point, the undistorted cell's highest filled orbital is 50% on Ag and 47% on S, counting only what lies within spheres about the atoms.", "No self-trapped hole was found. From the likeliest starting structure it spread too far to count as localised in both functionals, even when the forces that it exerts on the atoms were artificially increased. So the trapping energy is given as 0. A large polaron, wider than the cell, isn't ruled out.", "The remaining notes are on the crystal's structure and ground state.", "The crystal lies 5 meV per atom above another structure of this formula, one from our own calculations in space group Cc."]}, "run_times": {"this_property": ["Our DFT code, r²SCAN single point (12 atoms, 36 k-points): 9 s on 4 vCPUs (AMD EPYC).", "Our DFT code, r²SCAN DFPT Γ-point phonons, permittivity and Born charges with their ground state (12 atoms, 96 k-points, further k-points of its own for the field's response): 1.7 min on 16 vCPUs (AMD EPYC).", "pydefect, finite-size charge corrections: 2 s on 4 vCPUs (Intel Xeon)."]}}